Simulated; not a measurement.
{"formula": "Cr7(PO4)6", "space_group": "P-1", "property": "effective masses", "method": {"name": "r²SCAN+U without spin–orbit coupling or phonons, as the bare bands' conductivity masses, averaged over each edge's carriers at 300 K", "program": "The DFT code and BoltzTraP2 26.3.1"}, "notes": ["A carrier's mass is the harmonic mean over directions.", "The distance to the next band is the least at one k-point, among the states within 0.1 eV of the edge.", "The moments are held in their order, which a real crystal may have lost at 300 K. Another order, even of nearly the same energy, can halve or double a heavy mass.", "Values are capped at 50 mₑ. A heavier mass is only rough, and the interpolation's noise can make it far too light.", "These masses can depend strongly on the U, and with the same U two codes differed by a quarter in one of our tests. Real carriers in such a crystal may hop as small polarons, which are left out.", "The remaining notes are on the crystal's structure and ground state.", "In our tests on oxides, the gap in r²SCAN with a U missed measured ones by 0.5 eV on average, and was about as often too wide as too narrow.", "r²SCAN+U can choose the wrong magnetic order, or give one to a crystal that really has none."], "caution": "Some of these results are doubtful; see the notes after them.", "structure": {"cell": {"a": 6.26, "b": 8.012, "c": 9.352, "alpha": 107.48, "beta": 107.96, "gamma": 100.75}, "sites": [["Cr", "1a", 0, 0, 0], ["Cr", "2i", 0.0472, 0.7094, 0.5259], ["Cr", "2i", 0.3024, 0.8322, 0.3209], ["Cr", "2i", 0.3781, 0.462, 0.1071], ["P", "2i", 0.0985, 0.5995, 0.8355], ["P", "2i", 0.2214, 0.1467, 0.7585], ["P", "2i", 0.3947, 0.243, 0.3627], ["O", "2i", 0.0052, 0.1788, 0.6427], ["O", "2i", 0.0785, 0.5487, 0.6561], ["O", "2i", 0.1151, 0.5275, 0.1596], ["O", "2i", 0.1272, 0.7975, 0.9168], ["O", "2i", 0.2039, 0.9466, 0.7014], ["O", "2i", 0.2198, 0.2126, 0.9312], ["O", "2i", 0.2515, 0.3008, 0.462], ["O", "2i", 0.2752, 0.0399, 0.241], ["O", "2i", 0.3193, 0.5474, 0.9215], ["O", "2i", 0.3609, 0.7341, 0.5084], ["O", "2i", 0.4371, 0.3613, 0.2692], ["O", "2i", 0.451, 0.2596, 0.7563]], "relaxed_in": "r²SCAN+U (U = 1 eV on Cr)", "starting_structure": "a calculated one from the Materials Project"}, "values": {"electron_mass_mₑ": 6.6, "electron_masses_by_direction_mₑ": {"at 19° from [111]": 3.5, "at 11° from [1−1−1]": 6.0, "at 10° from [01−1]": "over 50"}, "electron_density_of_states_mass_mₑ": 5.9, "effective_density_of_conduction_states_at_300_K_per_cm3": 3.6e+20, "distance_to_the_next_conduction_band_of_its_spin_eV": 0.0, "hole_mass_mₑ": "over 50", "hole_masses_by_direction_mₑ": {"along a": "over 50", "at 12° from [111]": "over 50", "at 9° from [01−1]": "over 50"}, "hole_density_of_states_mass_mₑ": 16, "effective_density_of_valence_states_at_300_K_per_cm3": 1.6e+21, "distance_to_the_next_valence_band_of_its_spin_eV": 0.92}, "ground_state": {"method": "r²SCAN+U", "program": "dft", "energy_above_hull_meV_per_atom": 9, "magnetic_order": "antiferromagnetic"}, "notes_on_the_results": {"notes": ["Electrons: 3.55 mₑ at 19° from [111], 6.02 at 11° from [1−1−1] and 120 at 10° from [01−1], with a harmonic mean of 6.58. Their density-of-states mass, with all bands and valleys, is 5.86 mₑ. At the edge's own wavevector, the next band of its spin lies 0.05 eV higher. Among the states within 0.1 eV of the edge, that vertical distance falls to zero.", "Holes: 65 mₑ along a, 3000 at 12° from [111] and 31000 at 9° from [01−1], with a harmonic mean of 190. Their density-of-states mass, with all bands and valleys, is 15.7 mₑ. At the edge's own wavevector, the next band of its spin lies 0.95 eV lower. Among the states within 0.1 eV of the edge, that vertical distance falls to about 0.92 eV.", "The gap of these bands, 0.67 eV, is well under HSE06's, 2.15, but HSE06 can overstate the gaps of such compounds, so either may be the nearer.", "The magnetic cell is twice as large as the crystal's primitive cell. That folds the bands, so the next band can be the same one, brought from another wavevector."], "on_the_method": {"known_error": "We have no test on magnets or on bands as narrow as its electrons' and holes', whose masses depend strongly on the functional and the U, and whose real carriers often hop as small polarons."}}, "run_times": {"this_property": ["r²SCAN+U single point with band energies, 5 runs (74 atoms, 48 k-points, spin-polarised): from 1.8 min (bands at 2 k-points) to 9.6 min (bands at 320 k-points) on 16 vCPUs (AMD EPYC), summing to 32 min.", "BoltzTraP2, band interpolation and Boltzmann transport (74 atoms, 14 bands, 299 irreducible k-points): 4 s on 4 vCPUs (AMD EPYC).", "Together these used 8.4 vCPU-hours."]}}